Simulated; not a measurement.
{"formula": "LiAlSi", "space_group": "F-43m", "property": "Pockels effect", "method": {"name": "r²SCAN perturbation theory for χ⁽²⁾, the Raman tensors, the Born charges and the vibrations at Γ, in a clamped cell at 0 K and at low optical frequency", "program": "The DFT code, with our own scripts for combining those by Veithen, Gonze and Ghosez's formula", "known_error": "In our tests on three crystals whose gaps in r²SCAN are under 1.5 eV, CdSe's r was 0.9 times the measured one, GaAs's 1.4 times, and CuCl's had the wrong sign."}, "notes": ["r is in Voigt's notation, with x, y and z along a, b and c. Symmetry gives the entries that aren't listed, and all change sign in the inverted crystal.", "Each largest value is over all polarisations of the light and directions of the field. The field's sense, which isn't given, is the one that makes r positive, and its parts' signs follow that.", "A field E changes the refractive index n by −n³rE/2.", "A direction in square brackets is a lattice vector's."], "caution": "The crystal's structure or ground state is in some doubt; see the notes after the results.", "structure": {"cell": {"a": 5.918}, "sites": [["Li", "4a", 0, 0, 0], ["Al", "4b", 0.5, 0.5, 0.5], ["Si", "4c", 0.25, 0.25, 0.25]], "relaxed_in": "r²SCAN", "starting_structure": "a measured one from the Crystallography Open Database"}, "values": {"largest_r_pm_per_V": 1.39, "largest_n3r_pm_per_V": 67.2, "largest_n3r_over_the_permittivity_along_the_field_pm_per_V": 4.04, "of_the_largest_r": {"light_polarised": "along [111]", "field": "along [111]", "electrons_part_pm_per_V": 1.68, "ions_part_pm_per_V": -0.29, "clamped_permittivity_along_the_field": 16.6, "vibrations_that_give_most": [{"frequency_cm-1": 375, "part_pm_per_V": -0.35, "kinetic_energy": "54% on Si, 31% on Al and 15% on Li"}, {"frequency_cm-1": 355, "part_pm_per_V": 0.07, "kinetic_energy": "74% on Li and 25% on Al"}]}, "r_pm_per_V": {"r41": 1.21}, "electrons_parts_pm_per_V": {"r41": 1.46}, "ions_parts_pm_per_V": {"r41": -0.25}, "refractive_index": 3.639}, "ground_state": {"method": "r²SCAN", "program": "dft", "energy_above_hull_meV_per_atom": 0, "magnetic_order": "none"}, "notes_on_the_results": {"notes": ["The electrons' response keeps r²SCAN's own gap, which is about 0.3 eV on its k-mesh, though a mesh can miss the band edges. The cell is clamped, as above its acoustic resonances, so the part that a piezoelectric strain adds is left out.", "The product n³r is largest for about the same light and field as r.", "The ratio of n³r to the clamped permittivity along the field is largest for about the same light and field as r.", "The remaining notes are on the crystal's structure and ground state.", "In r²SCAN, a gap as narrow as this crystal's is often half the real one, or less."]}, "run_times": {"this_property": ["r²SCAN DFPT Raman tensors and χ⁽²⁾ with their ground state (3 atoms, 6×6×6 k-mesh, 10×10×10 k-mesh for the density and further k-points of its own for the field's response): 35 s on 16 vCPUs (Intel Xeon).", "r²SCAN DFPT Γ-point phonons, permittivity and Born charges with their ground state (3 atoms, 7×7×7 k-mesh, 12×12×12 k-mesh for the density and further k-points of its own for the field's response): 17 s on 4 vCPUs (AMD EPYC).", "Together these used 10 vCPU-minutes."]}}